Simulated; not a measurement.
{"formula": "SrZnAl3", "space_group": "I-4m2", "property": "Bader charges", "method": {"name": "r²SCAN, with Bader's analysis of the density", "program": "our DFT code", "known_error": "In our tests on over 100 crystals, our DFT code's and VASP's mean charges of an element differed by 0.01 e in the median, and by about 0.3 e at most, in perchlorates, where our DFT code's match a calculation with all the electrons."}, "notes": ["Sites are numbered by element in the order of the structure's list, and are given only where an element's atoms differ by 0.05 e or more.", "A Bader charge is not an oxidation state: in a salt it's usually smaller, and in an alloy it also counts how the atoms share the space.", "Our own script averages the atoms' charges, and gives any maximum of the density on a bond between two like atoms of a non-metal or metalloid to those atoms.", "Electrons between the atoms, as in an electride, count as an atom's unless the density has a maximum there."], "values": {"mean_charges_e": {"Sr": 1.32, "Zn": -0.74, "Al": -0.19}, "charges_of_unlike_sites_e": {"Al1": -0.03, "Al2": -0.27}, "mean_basin_volumes_Å3": {"Sr": 19.5, "Zn": 22.7, "Al": 21.7}}, "structure": {"cell": {"a": 4.353, "c": 11.336}, "sites": [["Sr", "2a", 0, 0, 0], ["Zn", "2c", 0, 0.5, 0.25], ["Al", "2d", 0, 0.5, 0.75], ["Al", "4e", 0, 0, 0.3836]], "relaxed_in": "r²SCAN", "starting_structure": "a calculated one from the Alexandria database"}, "ground_state": {"method": "r²SCAN", "program": "our DFT code", "energy_above_hull_meV_per_atom": 45, "magnetic_order": "none"}, "notes_on_the_results": {"notes": ["The remaining notes are on the crystal's structure and ground state.", "The crystal lies 45 meV per atom above another structure of this formula, one built by analogy with a form of SrZnIn₃, in space group I4mm."]}, "run_times": {"this_property": ["Our DFT code, r²SCAN single point with Bader charges (5 atoms, 864 k-points): 15 s on 4 vCPUs (Intel Xeon)."]}}